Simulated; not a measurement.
{"formula": "Ba2SiP2", "space_group": "P2_1/c", "property": "surface energy and band edges", "of": {"face": "(0 1 0)", "termination": "Ba, with Ba at 0.16 Å and 2 P at 0.67 Å beneath it as cut"}, "method": {"name": "r²SCAN+rVV10 on a slab, with HSE06 for the band edges that are marked so", "program": "dft", "known_error": "In our tests on ten faces, ionisation energies were on average 0.4 eV off in HSE06 and 0.8 in r²SCAN, and up to 1.1 and 1.7 too low (MgO), and seven faces' affinities 0.3 and 0.4 eV off on average, and up to 0.9 and 1.2; the surface energy is untested."}, "notes": ["The cut breaks 13.2 Ba–P (3.21 to 3.44 Å) bonds per nm², for the two new faces together.", "The slab is bare and stoichiometric. A learned potential (PET-OMat) chose its cut and starting positions, from which r²SCAN+rVV10 relaxed it, with its middle held. A reconstruction may have been missed."], "caution": "The crystal's structure or ground state is in some doubt; see the notes after the results.", "structure": {"cell": {"a": 8.529, "b": 9.501, "c": 7.42, "beta": 106.34}, "sites": [["Ba", "4e", 0.0087, 0.1464, 0.265], ["Ba", "4e", 0.4846, 0.6637, 0.1008], ["Si", "4e", 0.3619, 0.0127, 0.9641], ["P", "4e", 0.2418, 0.5917, 0.6557], ["P", "4e", 0.2467, 0.0941, 0.6794]], "relaxed_in": "r²SCAN+rVV10", "starting_structure": "a guess, made by putting other elements into another crystal's structure, and relaxing or resizing it with learned potentials", "slab": {"atoms": 60, "thickness_A": 28.5, "surface_cell": {"a": 7.42, "b": 8.53, "gamma": 106.3}}}, "values": {"surface_energy_J_per_m2": 0.81, "ionisation_energy_eV": 2.26, "electron_affinity_eV": 1.73, "ionisation_energy_hse06_eV": 2.34, "electron_affinity_hse06_eV": 1.54, "gap_at_face_eV": 0.53, "tensile_surface_stress_averaged_over_directions_N_per_m": 0.5, "outer_atoms_move_out_from_slab_middle_A": {"Ba": -0.1}}, "ground_state": {"method": "r²SCAN+rVV10", "program": "dft", "energy_above_hull_meV_per_atom": 0, "magnetic_order": "none"}, "notes_on_the_results": {"notes": ["The remaining notes are on the crystal's structure and ground state.", "At its size, the gap in r²SCAN+rVV10 is typically 20 to 40% too narrow, by our tests, and can be under half the real one."]}, "run_times": {"this_property": ["The learned potential PET-OMat, first guess at the structure, which DFT may not use (20 atoms): 11 s on 4 vCPUs (AMD EPYC).", "The learned potential PET-OMat, screening and relaxations of candidate slabs, 4 runs (at most 128 atoms): from 64 s (1 face) to 7.9 min (14 faces) on 16 vCPUs (AMD EPYC), summing to 12 min.", "r²SCAN+rVV10 relaxation in a fixed cell, 6 runs (cell with vacuum): from 23 s (40 atoms, 9 k-points, 5 steps) to 63 s (40 atoms, 9 k-points, 6 steps) on 16 vCPUs, summing to 4.2 min.", "r²SCAN+rVV10 single point, 12 runs: from 7 s (20 atoms, 4×4×4 k-mesh) to 43 s (60 atoms, 16 k-points, cell with vacuum) on 16 vCPUs, summing to 4.3 min.", "r²SCAN+rVV10 single point with band energies, 4 runs: from 7 s (20 atoms, 36 k-points, bands at 1 k-point) to 91 s (60 atoms, 16 k-points, bands at 20 k-points, cell with vacuum) on 16 vCPUs (AMD EPYC), summing to 4.0 min.", "HSE06 single point with band energies (20 atoms, 36 k-points, bands at 4 k-points): 23 s on 32 vCPUs (AMD EPYC).", "HSE06 single point, 3 runs (40 atoms, cell with vacuum): from 61 s (4 k-points) to 75 s (6 k-points) on 16 vCPUs, summing to 3.4 min.", "Together these used 7.6 vCPU-hours.", "These runs were for 3 cuts of its faces together."]}}